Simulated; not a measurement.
{"material": "monolayer SnS on Td-WTe₂", "family": "contacts to monolayer semiconductors", "design": {"channel": "SnS", "contact": "Td-WTe2", "face": null}, "system": "monolayer SnS on Td-WTe₂", "channel": "SnS", "contact": "Td-WTe₂", "contact_structure": "Td, of 1T′ sheets", "contact_face": "(001)", "method": "One unstrained sheet on a slab of the contact, relaxed in r²SCAN+rVV10 by our DFT code, with 0.1 eV of Gaussian smearing, from a structure that the learned potential PET-MAD had chosen and relaxed. The free sheet's HSE06 band edges, with spin–orbit shifts from r²SCAN in VASP, are placed by the electrostatic potential at the sheet's innermost atoms. The values are the cells' weighted mean.", "check_against_measurements": {"summary": "Against published spectra of 18 monolayers on clean conductors (such as those of Bruix et al.), hole barriers were 0.20 eV off (root mean square, and 0.64 at worst), and the change from one channel to another 0.13 eV off, while three monolayer transistors' electron barriers (Xing et al. and Liu et al.) were 0.16 to 0.63 eV under the calculated ones. The change from one contact to another is much less sure: in those spectra it was 0.23 eV off, no better than predicting no change (0.20), and in devices, mostly of thicker flakes that were calculated as one sheet, it was 0.34 eV off against 0.42, a gain that rests on one laboratory's series, with only 5 of 14 large calculated changes measured at half their size or more. One more measured contact gave no result, as its relaxation didn't settle. A later comparison, with one spectrum each of MoSSe, WSSe, PtTe₂, phosphorene, arsenene and PbI₂ (such as that of Sakano et al.), was worse: their hole barriers were 0.38 eV off (0.73 for phosphorene), and a change of channel 0.41 eV, against 0.73 for predicting none. Beyond those, only the dichalcogenides of Mo and W, PtSe₂, InSe and GaSe were compared. The other properties, the metallic compounds and most of the other contacts weren't.", "properties": {"electron barrier": {"bar": "missed, with an error of 0.23 eV in a change of contact in spectra, against 0.20 for predicting no change, though it met the bar in devices and, over all the spectra, for a change of channel", "least_change_taken_as_resolved": "0.45 eV"}, "hole barrier": {"bar": "missed, with an error of 0.23 eV in a change of contact in spectra, against 0.20 for predicting no change, though it met the bar in devices and, over all the spectra, for a change of channel", "least_change_taken_as_resolved": "0.45 eV"}}, "failed": {"a barrier's change between two contacts, against spectra": "an error in a change of 0.23 eV, against a bar of 0.40 and 0.20 for predicting no change, though it beat that against devices"}}, "limits": "This is an ideal, clean and static contact to an undoped sheet, unlike a metal that is evaporated straight onto one. The free sheet's edges are moved rigidly, which leaves out the contact's screening of the gap and the mixing of their states. Barriers read from transistors can be far lower. Only pure Fe, Co and Ni have spin, and no charge density wave is looked for, though a contact's free top layer can relax into one. The sheet can shift one thin slab's work function by up to about 0.3 eV.", "definitions": "The electron barrier is the sheet's conduction edge less the Fermi level, and the hole barrier the Fermi level less its valence edge. The spacing is between the two facing planes of atoms. The work of separation parts the two without letting either relax.", "free_sheet": {"structure": "puckered", "lattice_A": [3.959, 4.351], "ionisation_energy_eV": 5.134, "electron_affinity_eV": 2.996}, "values": {"electron_barrier_eV": 1.499, "hole_barrier_eV": 0.639, "work_function_of_slab_underside_eV": 4.535, "vacuum_level_change_on_adding_sheet_eV": 0.001, "rigid_work_of_separation_J_per_m2": 0.331, "spacing_between_outer_planes_A": 3.172}, "cells": [{"contact_thickness": "2 layers", "contact_strains": [0.0232, -0.0418], "area_A2": 86.13, "weight": 0.709, "values": {"electron_barrier_eV": 1.446, "hole_barrier_eV": 0.692, "work_function_of_slab_underside_eV": 4.465, "vacuum_level_change_on_adding_sheet_eV": 0.018, "rigid_work_of_separation_J_per_m2": 0.338, "spacing_between_outer_planes_A": 3.151}, "largest_force_eV_per_A": 0.017, "structure_from_learned_potential": {"cell_A": [[-7.919, 4.351, 0.0], [-3.959, -8.701, 0.0], [0.0, 0.0, 31.893]], "symbols": ["Sn", "Sn", "S", "S", "Sn", "Sn", "S", "S", "Sn", "Sn", "S", "S", "Sn", "Sn", "S", "S", "Sn", "Sn", "S", "S", "Te", "Te", "Te", "Te", "Te", "Te", "Te", "Te", "W", "W", "W", "W", "W", "W", "W", "W", "Te", "Te", "Te", "Te", "Te", "Te", "Te", "Te", "Te", "Te", "Te", "Te", "Te", "Te", "Te", "Te", "W", "W", "W", "W", "W", "W", "W", "W", "Te", "Te", "Te", "Te", "Te", "Te", "Te", "Te"], "positions_A": [[-9.429, -4.484, 21.966], [-7.494, -2.284, 24.893], [-9.454, -4.062, 24.515], [-7.469, -1.901, 22.342], [-9.447, -0.144, 21.916], [-7.49, 2.062, 24.855], [-9.45, 0.29, 24.477], [-7.468, 2.462, 22.306], [-5.512, -4.459, 22.035], [-3.497, -2.303, 24.885], [-5.498, -4.05, 24.579], [-3.514, -1.913, 22.337], [-5.478, -0.142, 22.031], [-3.513, 2.055, 24.89], [-5.496, 0.29, 24.567], [-3.514, 2.446, 22.339], [-1.541, -0.129, 21.946], [0.446, 2.053, 24.868], [-1.535, 0.298, 24.503], [0.433, 2.461, 22.325], [-6.412, 1.326, 18.746], [-5.428, -1.945, 18.762], [0.511, 0.23, 18.754], [-4.42, -5.209, 18.739], [-7.915, -4.664, 18.173], [-2.967, 0.772, 18.173], [-8.904, -1.402, 18.174], [-1.976, -2.48, 18.179], [-6.272, 3.148, 16.761], [-5.281, -0.127, 16.767], [-3.294, -6.66, 16.76], [-4.292, -3.374, 16.767], [-7.909, 0.714, 16.579], [-6.918, -2.55, 16.581], [-0.981, -0.376, 16.574], [-5.925, -5.815, 16.578], [-4.286, 1.988, 15.175], [-3.297, -1.271, 15.167], [-9.23, -3.452, 15.164], [-2.308, -4.536, 15.176], [-7.771, 2.529, 14.585], [-6.781, -0.732, 14.589], [-4.8, -7.258, 14.584], [-5.787, -3.995, 14.59], [-9.552, -5.311, 11.191], [-4.602, 0.127, 11.191], [-10.541, -2.048, 11.191], [-3.613, -3.136, 11.191], [-8.033, 0.683, 10.597], [-7.043, -2.58, 10.597], [-1.104, -0.404, 10.597], [-6.054, -5.843, 10.597], [-5.681, 1.545, 9.189], [-4.691, -1.718, 9.189], [-10.63, -3.894, 9.189], [-3.701, -4.981, 9.189], [-8.025, -4.752, 9.0], [-3.076, 0.686, 9.0], [-9.015, -1.489, 9.0], [-2.086, -2.577, 9.0], [-7.654, 2.635, 7.589], [-6.664, -0.628, 7.589], [-4.684, -7.154, 7.589], [-5.674, -3.891, 7.589], [-4.15, 2.105, 7.0], [-3.161, -1.158, 7.0], [-9.1, -3.333, 7.0], [-2.171, -4.421, 7.0]]}, "structure_after_dft": {"cell_A": [[-7.919, 4.351, 0.0], [-3.959, -8.701, 0.0], [0.0, 0.0, 31.893]], "symbols": ["Sn", "Sn", "S", "S", "Sn", "Sn", "S", "S", "Sn", "Sn", "S", "S", "Sn", "Sn", "S", "S", "Sn", "Sn", "S", "S", "Te", "Te", "Te", "Te", "Te", "Te", "Te", "Te", "W", "W", "W", "W", "W", "W", "W", "W", "Te", "Te", "Te", "Te", "Te", "Te", "Te", "Te", "Te", "Te", "Te", "Te", "Te", "Te", "Te", "Te", "W", "W", "W", "W", "W", "W", "W", "W", "Te", "Te", "Te", "Te", "Te", "Te", "Te", "Te"], "positions_A": [[-9.426, -4.476, 21.794], [-7.493, -2.288, 24.73], [-9.451, -4.061, 24.34], [-7.467, -1.892, 22.174], [-9.448, -0.138, 21.731], [-7.481, 2.045, 24.696], [-9.442, 0.281, 24.293], [-7.461, 2.463, 22.147], [-5.528, -4.44, 21.88], [-3.488, -2.329, 24.732], [-5.501, -4.061, 24.422], [-3.519, -1.932, 22.183], [-5.467, -0.14, 21.868], [-3.502, 2.042, 24.719], [-5.492, 0.284, 24.399], [-3.509, 2.448, 22.165], [-1.558, -0.149, 21.778], [0.448, 2.046, 24.682], [-1.531, 0.29, 24.326], [0.433, 2.468, 22.133], [-6.505, 1.28, 18.666], [-5.514, -2.002, 18.676], [0.435, 0.185, 18.65], [-4.498, -5.275, 18.646], [-8.029, -4.769, 18.066], [-3.089, 0.675, 18.078], [-9.026, -1.507, 18.065], [-2.094, -2.576, 18.084], [-6.387, 3.078, 16.666], [-5.404, -0.187, 16.684], [-3.409, -6.722, 16.652], [-4.409, -3.447, 16.682], [-8.021, 0.652, 16.5], [-7.022, -2.622, 16.497], [-1.091, -0.44, 16.49], [-6.031, -5.889, 16.488], [-4.39, 1.95, 15.103], [-3.404, -1.306, 15.109], [-9.328, -3.485, 15.092], [-2.409, -4.562, 15.103], [-7.916, 2.449, 14.498], [-6.926, -0.811, 14.508], [-4.948, -7.344, 14.488], [-5.927, -4.075, 14.503], [-9.552, -5.311, 11.416], [-4.602, 0.127, 11.416], [-10.541, -2.048, 11.416], [-3.613, -3.136, 11.416], [-8.033, 0.683, 10.801], [-7.043, -2.58, 10.801], [-1.104, -0.404, 10.801], [-6.054, -5.843, 10.801], [-5.681, 1.545, 9.422], [-4.691, -1.718, 9.422], [-10.63, -3.894, 9.422], [-3.701, -4.981, 9.422], [-8.025, -4.752, 9.226], [-3.076, 0.686, 9.226], [-9.015, -1.489, 9.226], [-2.086, -2.577, 9.226], [-7.654, 2.635, 7.84], [-6.664, -0.628, 7.84], [-4.684, -7.154, 7.84], [-5.674, -3.891, 7.84], [-4.15, 2.105, 7.236], [-3.161, -1.158, 7.236], [-9.1, -3.333, 7.236], [-2.171, -4.421, 7.236]]}}, {"contact_thickness": "2 layers", "contact_strains": [0.0326, 0.0128], "area_A2": 137.8, "weight": 0.291, "values": {"electron_barrier_eV": 1.626, "hole_barrier_eV": 0.511, "work_function_of_slab_underside_eV": 4.704, "vacuum_level_change_on_adding_sheet_eV": -0.04, "rigid_work_of_separation_J_per_m2": 0.313, "spacing_between_outer_planes_A": 3.223}, "largest_force_eV_per_A": 0.031, "structure_from_learned_potential": {"cell_A": [[3.959, 8.701, 0.0], [-11.878, 8.701, 0.0], [0.0, 0.0, 31.465]], "symbols": ["Sn", "Sn", "S", "S", "Sn", "Sn", "S", "S", "Sn", "Sn", "S", "S", "Sn", "Sn", "S", "S", "Sn", "Sn", "S", "S", "Sn", "Sn", "S", "S", "Sn", "Sn", "S", "S", "Sn", "Sn", "S", "S", "Te", "Te", "Te", "Te", "Te", "Te", "Te", "Te", "Te", "Te", "Te", "Te", "W", "W", "W", "W", "W", "W", "W", "W", "W", "W", "W", "W", "Te", "Te", "Te", "Te", "Te", "Te", "Te", "Te", "Te", "Te", "Te", "Te", "Te", "Te", "Te", "Te", "Te", "Te", "Te", "Te", "Te", "Te", "Te", "Te", "W", "W", "W", "W", "W", "W", "W", "W", "W", "W", "W", "W", "Te", "Te", "Te", "Te", "Te", "Te", "Te", "Te", "Te", "Te", "Te", "Te"], "positions_A": [[-9.807, 18.083, 21.527], [-7.793, 20.251, 24.45], [-9.784, 18.511, 24.072], [-7.784, 20.613, 21.902], [-9.732, 22.416, 21.62], [-7.781, 24.604, 24.465], [-9.769, 22.855, 24.159], [-7.819, 25.015, 21.929], [-5.81, 13.741, 21.442], [-3.855, 15.94, 24.403], [-5.82, 14.164, 24.008], [-3.833, 16.312, 21.843], [-5.853, 18.078, 21.56], [-3.821, 20.271, 24.364], [-5.806, 18.492, 24.098], [-3.839, 20.654, 21.811], [-5.823, 22.4, 21.446], [-3.859, 24.576, 24.416], [-5.826, 22.83, 24.013], [-3.873, 25.007, 21.881], [-1.851, 9.385, 21.49], [0.108, 11.566, 24.433], [-1.868, 9.818, 24.054], [0.123, 11.993, 21.89], [-1.836, 13.794, 21.61], [0.13, 15.956, 24.438], [-1.852, 14.183, 24.165], [0.147, 16.297, 21.872], [-1.842, 18.036, 21.441], [0.108, 20.271, 24.397], [-1.852, 18.502, 23.996], [0.146, 20.705, 21.857], [0.652, 7.322, 18.236], [-5.332, 11.738, 18.34], [-2.698, 5.954, 18.323], [-0.037, 0.146, 18.337], [-8.58, 10.217, 18.226], [-1.99, 13.093, 18.198], [-8.287, 13.92, 17.751], [-2.372, 9.524, 17.608], [0.278, 3.732, 17.646], [-8.961, 6.626, 17.637], [-5.653, 8.118, 17.74], [-3.001, 2.325, 17.74], [2.62, 7.551, 16.348], [-3.524, 11.818, 16.341], [-0.862, 6.036, 16.356], [-10.095, 8.937, 16.352], [-6.616, 10.447, 16.336], [-3.969, 4.648, 16.329], [0.032, 8.892, 16.151], [-6.107, 13.173, 16.16], [-3.478, 7.373, 16.146], [-0.821, 1.576, 16.16], [-9.213, 11.798, 16.154], [-6.572, 5.996, 16.147], [1.522, 5.393, 14.886], [-4.442, 9.698, 14.766], [-1.785, 3.904, 14.779], [-7.071, 15.504, 14.788], [-7.719, 8.289, 14.877], [-1.123, 11.187, 14.881], [1.847, 8.986, 14.159], [-4.13, 13.409, 14.27], [-1.485, 7.603, 14.27], [-10.724, 10.511, 14.272], [-7.403, 11.89, 14.158], [-4.764, 6.077, 14.147], [-8.754, 14.888, 11.095], [-2.815, 10.538, 11.095], [-0.176, 4.737, 11.095], [-9.414, 7.637, 11.095], [-6.115, 9.088, 11.095], [-3.475, 3.287, 11.095], [0.169, 8.33, 10.466], [-5.77, 12.68, 10.466], [-3.13, 6.88, 10.466], [-0.491, 1.079, 10.466], [-9.069, 11.23, 10.466], [-6.43, 5.429, 10.466], [1.214, 6.032, 9.149], [-4.725, 10.383, 9.149], [-2.085, 4.582, 9.149], [-7.364, 16.184, 9.149], [-8.024, 8.933, 9.149], [-1.425, 11.833, 9.149], [-8.076, 13.398, 8.942], [-2.137, 9.047, 8.942], [0.502, 3.246, 8.942], [-4.777, 14.848, 8.942], [-5.437, 7.597, 8.942], [1.162, 10.498, 8.942], [2.208, 8.201, 7.606], [-3.732, 12.551, 7.606], [-1.092, 6.75, 7.606], [-10.33, 9.651, 7.606], [-7.031, 11.101, 7.606], [-4.391, 5.3, 7.606], [1.895, 4.537, 7.0], [-4.044, 8.888, 7.0], [-1.405, 3.087, 7.0], [-6.684, 14.689, 7.0], [-7.344, 7.438, 7.0], [-0.745, 10.338, 7.0]]}, "structure_after_dft": {"cell_A": [[3.959, 8.701, 0.0], [-11.878, 8.701, 0.0], [0.0, 0.0, 31.465]], "symbols": ["Sn", "Sn", "S", "S", "Sn", "Sn", "S", "S", "Sn", "Sn", "S", "S", "Sn", "Sn", "S", "S", "Sn", "Sn", "S", "S", "Sn", "Sn", "S", "S", "Sn", "Sn", "S", "S", "Sn", "Sn", "S", "S", "Te", "Te", "Te", "Te", "Te", "Te", "Te", "Te", "Te", "Te", "Te", "Te", "W", "W", "W", "W", "W", "W", "W", "W", "W", "W", "W", "W", "Te", "Te", "Te", "Te", "Te", "Te", "Te", "Te", "Te", "Te", "Te", "Te", "Te", "Te", "Te", "Te", "Te", "Te", "Te", "Te", "Te", "Te", "Te", "Te", "W", "W", "W", "W", "W", "W", "W", "W", "W", "W", "W", "W", "Te", "Te", "Te", "Te", "Te", "Te", "Te", "Te", "Te", "Te", "Te", "Te"], "positions_A": [[-9.815, 18.093, 21.452], [-7.778, 20.227, 24.39], [-9.777, 18.508, 23.993], [-7.769, 20.592, 21.838], [-9.696, 22.412, 21.532], [-7.765, 24.59, 24.414], [-9.761, 22.858, 24.067], [-7.814, 25.037, 21.885], [-5.822, 13.758, 21.344], [-3.851, 15.934, 24.324], [-5.816, 14.166, 23.904], [-3.826, 16.312, 21.754], [-5.871, 18.065, 21.49], [-3.816, 20.259, 24.271], [-5.795, 18.471, 24.023], [-3.849, 20.662, 21.714], [-5.838, 22.389, 21.357], [-3.861, 24.561, 24.346], [-5.83, 22.823, 23.917], [-3.884, 25.001, 21.813], [-1.825, 9.419, 21.422], [0.127, 11.577, 24.357], [-1.86, 9.845, 23.97], [0.148, 12.013, 21.806], [-1.819, 13.844, 21.557], [0.156, 15.963, 24.347], [-1.832, 14.184, 24.105], [0.171, 16.323, 21.772], [-1.833, 18.036, 21.336], [0.109, 20.289, 24.296], [-1.846, 18.511, 23.876], [0.156, 20.737, 21.753], [0.621, 7.364, 18.239], [-5.304, 11.692, 18.202], [-2.717, 5.929, 18.196], [-0.009, 0.112, 18.241], [-8.572, 10.254, 18.226], [-2.021, 13.104, 18.175], [-8.283, 13.92, 17.639], [-2.384, 9.55, 17.566], [0.273, 3.772, 17.648], [-8.95, 6.66, 17.62], [-5.666, 8.103, 17.585], [-3.031, 2.318, 17.619], [2.532, 7.531, 16.312], [-3.437, 11.857, 16.24], [-0.782, 6.077, 16.297], [-9.999, 8.982, 16.299], [-6.715, 10.423, 16.262], [-4.09, 4.614, 16.257], [-0.069, 8.85, 16.072], [-6.007, 13.206, 16.062], [-3.384, 7.391, 16.026], [-0.72, 1.607, 16.093], [-9.299, 11.765, 16.093], [-6.678, 5.938, 16.047], [1.518, 5.371, 14.801], [-4.438, 9.706, 14.733], [-1.776, 3.91, 14.781], [-7.066, 15.526, 14.788], [-7.733, 8.262, 14.759], [-1.124, 11.147, 14.749], [1.839, 9.018, 14.15], [-4.134, 13.376, 14.103], [-1.459, 7.554, 14.12], [-10.71, 10.482, 14.152], [-7.431, 11.935, 14.129], [-4.788, 6.103, 14.097], [-8.754, 14.888, 11.246], [-2.815, 10.538, 11.246], [-0.176, 4.737, 11.246], [-9.414, 7.637, 11.246], [-6.115, 9.088, 11.246], [-3.475, 3.287, 11.246], [0.169, 8.33, 10.605], [-5.77, 12.68, 10.605], [-3.13, 6.88, 10.605], [-0.491, 1.079, 10.605], [-9.069, 11.23, 10.605], [-6.43, 5.429, 10.605], [1.214, 6.032, 9.309], [-4.725, 10.383, 9.309], [-2.085, 4.582, 9.309], [-7.364, 16.184, 9.309], [-8.024, 8.933, 9.309], [-1.425, 11.833, 9.309], [-8.076, 13.398, 9.091], [-2.137, 9.047, 9.091], [0.502, 3.246, 9.091], [-4.777, 14.848, 9.091], [-5.437, 7.597, 9.091], [1.162, 10.498, 9.091], [2.208, 8.201, 7.762], [-3.732, 12.551, 7.762], [-1.092, 6.75, 7.762], [-10.33, 9.651, 7.762], [-7.031, 11.101, 7.762], [-4.391, 5.3, 7.762], [1.895, 4.537, 7.156], [-4.044, 8.888, 7.156], [-1.405, 3.087, 7.156], [-6.684, 14.689, 7.156], [-7.344, 7.438, 7.156], [-0.745, 10.338, 7.156]]}}], "run_times": ["starting structure from the learned potential PET-MAD, 2 runs (68 to 104 atoms): 56 to 66 s each on 16 vCPUs (AMD EPYC).", "r²SCAN+rVV10 relaxation in our DFT code (68 atoms): 587 s on 16 vCPUs (AMD EPYC).", "r²SCAN+rVV10 single point in our DFT code, 2 runs (68 to 104 atoms): 231 to 278 s each on 60 vCPUs (Intel Xeon).", "r²SCAN+rVV10 single points on the whole and its two parts in our DFT code (68 atoms): 152 s on 16 vCPUs (AMD EPYC).", "r²SCAN+rVV10 relaxation in our DFT code (104 atoms): 1,373 s on 60 vCPUs (Intel Xeon).", "r²SCAN+rVV10 single points on the whole and its two parts in our DFT code (104 atoms): 149 s on 60 vCPUs (AMD EPYC)."]}